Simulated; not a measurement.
{"formula": "Mg30NiCoO32", "space_group": "P4/mmm", "property": "infrared spectrum", "method": {"name": "r²SCAN+U (U = 2.4 eV on Ni and 2.3 eV on Co), from the harmonic vibrations at Γ and the Born charges, with those charges from Berry phases, and with the electronic permittivity in HSE06", "program": "dft", "known_error": "In our tests of r²SCAN on 200 measured infrared and Raman lines of 41 crystals, half of the frequencies were within 1.6% and nine in ten within 7%, soft ones worst, but no intensity was compared with a measurement; none of those tests was on a magnet."}, "notes": ["By symmetry, the optical modes are 15A1g + 12B1g + 10B2g + 19Eg, seen in Raman spectra alone; 20A2u + 32Eu, seen in infrared spectra alone; and 3A1u + 9A2g + 6B1u + 12B2u, seen in neither.", "Only a few kinds of bond are examined in naming a mode's motion, so it may also stretch others.", "The magnetic order has less symmetry than the atoms, and the modes are averaged over its domains, so any splitting that it causes is left out.", "The lines are at their harmonic, transverse frequencies. Stability away from Γ wasn't calculated. Intensities are areas, averaged over directions and for a mole of the formula as it's written. A relative one has the largest as 100, and is null where symmetry forbids the line. Brackets give the direction of the field that is absorbed. Only the main shares of the kinetic energy are given.", "The remaining notes are on the crystal's structure and ground state.", "In our tests on oxides, the gap in r²SCAN with a U missed measured ones by 0.5 eV on average, and was about as often too wide as too narrow.", "r²SCAN+U can choose the wrong magnetic order, or give one to a crystal that really has none."], "caution": "Some of these results are doubtful; see the notes after them.", "structure": {"cell": {"a": 8.411, "c": 8.411}, "sites": [["Mg", "1a", 0, 0, 0], ["Mg", "1c", 0.5, 0.5, 0], ["Mg", "2e", 0, 0.5, 0.5], ["Mg", "2f", 0, 0.5, 0], ["Mg", "4j", 0.25, 0.25, 0], ["Mg", "4k", 0.2495, 0.2495, 0.5], ["Mg", "8s", 0.2495, 0, 0.2506], ["Mg", "8t", 0.25, 0.5, 0.2502], ["Ni", "1b", 0, 0, 0.5], ["Co", "1d", 0.5, 0.5, 0.5], ["O", "2g", 0, 0, 0.2488], ["O", "2h", 0.5, 0.5, 0.2471], ["O", "4i", 0, 0.5, 0.25], ["O", "4l", 0.2498, 0, 0], ["O", "4m", 0.251, 0, 0.5], ["O", "4n", 0.2498, 0.5, 0], ["O", "4o", 0.2469, 0.5, 0.5], ["O", "8r", 0.25, 0.25, 0.2504]], "relaxed_in": "r²SCAN+U (U = 2.4 eV on Ni and 2.3 eV on Co)", "starting_structure": "a calculated one from the Materials Project"}, "values": {"infrared_active_lines": 52, "strongest_line_cm-1": 398, "its_intensity_km_per_mol": 21497, "total_intensity_km_per_mol": 37975, "highest_polar_longitudinal_frequency_cm-1": 714, "lines": [{"frequency_cm-1": 183, "symmetry": "A2u (∥ c)", "relative_intensity": 0, "raman_active": false, "kinetic_energy": "Co 40%, Ni 30%, Mg 17%"}, {"frequency_cm-1": 190, "symmetry": "Eu (⊥ c)", "relative_intensity": 0, "raman_active": false, "kinetic_energy": "Co 62%, Mg 23%"}, {"frequency_cm-1": 195, "symmetry": "Eu (⊥ c)", "relative_intensity": 0, "raman_active": false, "kinetic_energy": "Ni 56%, Mg 28%, O 15%"}, {"frequency_cm-1": 214, "symmetry": "B2g", "relative_intensity": null, "raman_active": true, "kinetic_energy": "Mg 72%, O 28%"}, {"frequency_cm-1": 218, "symmetry": "Eg", "relative_intensity": null, "raman_active": true, "kinetic_energy": "Mg 72%, O 28%"}, {"frequency_cm-1": 218, "symmetry": "Eg", "relative_intensity": null, "raman_active": true, "kinetic_energy": "Mg 72%, O 28%"}, {"frequency_cm-1": 219, "symmetry": "B2u", "relative_intensity": null, "raman_active": false, "kinetic_energy": "Mg 73%, O 27%"}, {"frequency_cm-1": 219, "symmetry": "A2u (∥ c)", "relative_intensity": 0, "raman_active": false, "kinetic_energy": "Ni 45%, Co 36%"}, {"frequency_cm-1": 222, "symmetry": "A2g", "relative_intensity": null, "raman_active": false, "kinetic_energy": "Mg 72%, O 28%"}, {"frequency_cm-1": 244, "symmetry": "Eu (⊥ c)", "relative_intensity": 0, "raman_active": false, "kinetic_energy": "Mg 65%, O 16%"}, {"frequency_cm-1": 247, "symmetry": "Eu (⊥ c)", "relative_intensity": 0, "raman_active": false, "kinetic_energy": "Mg 64%"}, {"frequency_cm-1": 252, "symmetry": "A2u (∥ c)", "relative_intensity": 0, "raman_active": false, "kinetic_energy": "Mg 73%"}, {"frequency_cm-1": 265, "symmetry": "A1g", "relative_intensity": null, "raman_active": true, "kinetic_energy": "Mg 95%"}, {"frequency_cm-1": 266, "symmetry": "B2u", "relative_intensity": null, "raman_active": false, "kinetic_energy": "Mg 93%"}, {"frequency_cm-1": 266, "symmetry": "B1g", "relative_intensity": null, "raman_active": true, "kinetic_energy": "Mg 94%"}, {"frequency_cm-1": 268, "symmetry": "Eg", "relative_intensity": null, "raman_active": true, "kinetic_energy": "Mg 93%"}, {"frequency_cm-1": 268, "symmetry": "A2g", "relative_intensity": null, "raman_active": false, "kinetic_energy": "Mg 93%"}, {"frequency_cm-1": 268, "symmetry": "B1g", "relative_intensity": null, "raman_active": true, "kinetic_energy": "Mg 93%"}, {"frequency_cm-1": 270, "symmetry": "Eu (⊥ c)", "relative_intensity": 0, "raman_active": false, "kinetic_energy": "Mg 94%"}, {"frequency_cm-1": 275, "symmetry": "B2u", "relative_intensity": null, "raman_active": false, "kinetic_energy": "Mg 99%"}, {"frequency_cm-1": 275, "symmetry": "Eu (⊥ c)", "relative_intensity": 0, "raman_active": false, "kinetic_energy": "Mg 99%"}, {"frequency_cm-1": 278, "symmetry": "B1u", "relative_intensity": null, "raman_active": false, "kinetic_energy": "Mg 100%"}, {"frequency_cm-1": 279, "symmetry": "A1u", "relative_intensity": null, "raman_active": false, "kinetic_energy": "Mg 100%"}, {"frequency_cm-1": 285, "symmetry": "Eu (⊥ c)", "relative_intensity": 0, "raman_active": false, "kinetic_energy": "Mg 80%"}, {"frequency_cm-1": 285, "symmetry": "A2u (∥ c)", "relative_intensity": 0, "raman_active": false, "kinetic_energy": "Mg 93%"}, {"frequency_cm-1": 288, "symmetry": "Eu (⊥ c)", "relative_intensity": 0, "raman_active": false, "kinetic_energy": "Mg 87%"}, {"frequency_cm-1": 292, "symmetry": "B2u", "relative_intensity": null, "raman_active": false, "kinetic_energy": "Mg 85%"}, {"frequency_cm-1": 292, "symmetry": "Eu (⊥ c)", "relative_intensity": 0, "raman_active": false, "kinetic_energy": "Mg 85%"}, {"frequency_cm-1": 307, "symmetry": "A2u (∥ c)", "relative_intensity": 0, "raman_active": false, "kinetic_energy": "Mg 86%"}, {"frequency_cm-1": 316, "symmetry": "B2g", "relative_intensity": null, "raman_active": true, "kinetic_energy": "Mg 88%"}, {"frequency_cm-1": 320, "symmetry": "Eg", "relative_intensity": null, "raman_active": true, "kinetic_energy": "Mg 88%"}, {"frequency_cm-1": 321, "symmetry": "Eg", "relative_intensity": null, "raman_active": true, "kinetic_energy": "Mg 88%"}, {"frequency_cm-1": 325, "symmetry": "A1u", "relative_intensity": null, "raman_active": false, "kinetic_energy": "Mg 90%"}, {"frequency_cm-1": 325, "symmetry": "B1u", "relative_intensity": null, "raman_active": false, "kinetic_energy": "Mg 90%"}, {"frequency_cm-1": 325, "symmetry": "A2g", "relative_intensity": null, "raman_active": false, "kinetic_energy": "Mg 89%"}, {"frequency_cm-1": 326, "symmetry": "B1g", "relative_intensity": null, "raman_active": true, "kinetic_energy": "Mg 71%, O 29%"}, {"frequency_cm-1": 326, "symmetry": "B1u", "relative_intensity": null, "raman_active": false, "kinetic_energy": "Mg 90%"}, {"frequency_cm-1": 326, "symmetry": "A1g", "relative_intensity": null, "raman_active": true, "kinetic_energy": "Mg 71%, O 29%"}, {"frequency_cm-1": 327, "symmetry": "A2u (∥ c)", "relative_intensity": 0, "raman_active": false, "kinetic_energy": "Mg 72%, O 28%"}, {"frequency_cm-1": 327, "symmetry": "Eu (⊥ c)", "relative_intensity": 0, "raman_active": false, "kinetic_energy": "Mg 72%, O 27%"}, {"frequency_cm-1": 329, "symmetry": "A1g", "relative_intensity": null, "raman_active": true, "kinetic_energy": "Mg 71%, O 29%"}, {"frequency_cm-1": 334, "symmetry": "A2u (∥ c)", "relative_intensity": 0, "raman_active": false, "kinetic_energy": "Mg 68%, O 20%"}, {"frequency_cm-1": 338, "symmetry": "A1g", "relative_intensity": null, "raman_active": true, "kinetic_energy": "Mg 83%, O 17%"}, {"frequency_cm-1": 340, "symmetry": "B1g", "relative_intensity": null, "raman_active": true, "kinetic_energy": "Mg 81%, O 19%"}, {"frequency_cm-1": 343, "symmetry": "Eu (⊥ c)", "relative_intensity": 0, "raman_active": false, "kinetic_energy": "Mg 94%"}, {"frequency_cm-1": 344, "symmetry": "A2u (∥ c)", "relative_intensity": 0, "raman_active": false, "kinetic_energy": "Mg 95%"}, {"frequency_cm-1": 348, "symmetry": "B1g", "relative_intensity": null, "raman_active": true, "kinetic_energy": "Mg 99%"}, {"frequency_cm-1": 357, "symmetry": "Eu (⊥ c)", "relative_intensity": 0, "raman_active": false, "kinetic_energy": "Mg 81%"}, {"frequency_cm-1": 363, "symmetry": "A1g", "relative_intensity": null, "raman_active": true, "kinetic_energy": "O 88%"}, {"frequency_cm-1": 364, "symmetry": "B2g", "relative_intensity": null, "raman_active": true, "kinetic_energy": "O 100%", "motion": "stretches Mg–O"}, {"frequency_cm-1": 364, "symmetry": "Eg", "relative_intensity": null, "raman_active": true, "kinetic_energy": "O 97%", "motion": "stretches Mg–O"}, {"frequency_cm-1": 365, "symmetry": "A2g", "relative_intensity": null, "raman_active": false, "kinetic_energy": "O 99%", "motion": "stretches Mg–O"}, {"frequency_cm-1": 365, "symmetry": "B1g", "relative_intensity": null, "raman_active": true, "kinetic_energy": "O 82%, Mg 18%"}, {"frequency_cm-1": 365, "symmetry": "Eg", "relative_intensity": null, "raman_active": true, "kinetic_energy": "O 99%", "motion": "stretches Mg–O"}, {"frequency_cm-1": 370, "symmetry": "Eu (⊥ c)", "relative_intensity": 0, "raman_active": false, "kinetic_energy": "Mg 87%"}, {"frequency_cm-1": 372, "symmetry": "B2u", "relative_intensity": null, "raman_active": false, "kinetic_energy": "O 62%, Mg 38%"}, {"frequency_cm-1": 373, "symmetry": "B1g", "relative_intensity": null, "raman_active": true, "kinetic_energy": "O 91%"}, {"frequency_cm-1": 374, "symmetry": "Eg", "relative_intensity": null, "raman_active": true, "kinetic_energy": "O 77%, Mg 23%"}, {"frequency_cm-1": 375, "symmetry": "A1g", "relative_intensity": null, "raman_active": true, "kinetic_energy": "O 89%"}, {"frequency_cm-1": 375, "symmetry": "Eu (⊥ c)", "relative_intensity": 0, "raman_active": false, "kinetic_energy": "O 83%, Mg 17%"}, {"frequency_cm-1": 375, "symmetry": "A2g", "relative_intensity": null, "raman_active": false, "kinetic_energy": "O 89%", "motion": "stretches Mg–O"}, {"frequency_cm-1": 375, "symmetry": "Eu (⊥ c)", "relative_intensity": 0, "raman_active": false, "kinetic_energy": "O 84%, Mg 16%"}, {"frequency_cm-1": 377, "symmetry": "A2u (∥ c)", "relative_intensity": 0, "raman_active": false, "kinetic_energy": "O 82%, Mg 18%"}, {"frequency_cm-1": 377, "symmetry": "B1g", "relative_intensity": null, "raman_active": true, "kinetic_energy": "O 92%"}, {"frequency_cm-1": 378, "symmetry": "B2g", "relative_intensity": null, "raman_active": true, "kinetic_energy": "Mg 99%"}, {"frequency_cm-1": 379, "symmetry": "Eg", "relative_intensity": null, "raman_active": true, "kinetic_energy": "Mg 95%"}, {"frequency_cm-1": 380, "symmetry": "Eg", "relative_intensity": null, "raman_active": true, "kinetic_energy": "Mg 84%, O 16%"}, {"frequency_cm-1": 380, "symmetry": "B2u", "relative_intensity": null, "raman_active": false, "kinetic_energy": "Mg 67%, O 33%"}, {"frequency_cm-1": 380, "symmetry": "A2g", "relative_intensity": null, "raman_active": false, "kinetic_energy": "Mg 95%"}, {"frequency_cm-1": 398, "symmetry": "Eu (⊥ c)", "relative_intensity": 100, "raman_active": false, "kinetic_energy": "O 55%, Mg 44%", "motion": "stretches Mg–O"}, {"frequency_cm-1": 399, "symmetry": "A2u (∥ c)", "relative_intensity": 56, "raman_active": false, "kinetic_energy": "O 60%, Mg 40%", "motion": "stretches Mg–O"}, {"frequency_cm-1": 405, "symmetry": "A2u (∥ c)", "relative_intensity": 0, "raman_active": false, "kinetic_energy": "Mg 73%, O 25%"}, {"frequency_cm-1": 407, "symmetry": "Eu (⊥ c)", "relative_intensity": 14, "raman_active": false, "kinetic_energy": "Mg 74%, O 25%"}, {"frequency_cm-1": 411, "symmetry": "Eu (⊥ c)", "relative_intensity": 0, "raman_active": false, "kinetic_energy": "Mg 74%, O 25%"}, {"frequency_cm-1": 413, "symmetry": "B1g", "relative_intensity": null, "raman_active": true, "kinetic_energy": "Mg 72%, O 28%"}, {"frequency_cm-1": 415, "symmetry": "B2u", "relative_intensity": null, "raman_active": false, "kinetic_energy": "Mg 69%, O 31%"}, {"frequency_cm-1": 415, "symmetry": "B2g", "relative_intensity": null, "raman_active": true, "kinetic_energy": "Mg 67%, O 33%"}, {"frequency_cm-1": 415, "symmetry": "Eg", "relative_intensity": null, "raman_active": true, "kinetic_energy": "Mg 68%, O 32%"}, {"frequency_cm-1": 416, "symmetry": "A1g", "relative_intensity": null, "raman_active": true, "kinetic_energy": "Mg 72%, O 28%"}, {"frequency_cm-1": 420, "symmetry": "A2u (∥ c)", "relative_intensity": 0, "raman_active": false, "kinetic_energy": "Mg 96%"}, {"frequency_cm-1": 421, "symmetry": "A1g", "relative_intensity": null, "raman_active": true, "kinetic_energy": "Mg 74%, O 26%"}, {"frequency_cm-1": 421, "symmetry": "B2g", "relative_intensity": null, "raman_active": true, "kinetic_energy": "O 68%, Mg 32%", "motion": "stretches Mg–O"}, {"frequency_cm-1": 421, "symmetry": "Eu (⊥ c)", "relative_intensity": 0, "raman_active": false, "kinetic_energy": "O 59%, Mg 40%", "motion": "stretches Mg–O"}, {"frequency_cm-1": 422, "symmetry": "Eg", "relative_intensity": null, "raman_active": true, "kinetic_energy": "O 69%, Mg 31%", "motion": "stretches Mg–O"}, {"frequency_cm-1": 422, "symmetry": "Eg", "relative_intensity": null, "raman_active": true, "kinetic_energy": "O 72%, Mg 28%", "motion": "stretches Mg–O"}, {"frequency_cm-1": 423, "symmetry": "B2u", "relative_intensity": null, "raman_active": false, "kinetic_energy": "O 70%, Mg 30%", "motion": "stretches Mg–O"}, {"frequency_cm-1": 423, "symmetry": "A2g", "relative_intensity": null, "raman_active": false, "kinetic_energy": "O 72%, Mg 28%", "motion": "stretches Mg–O"}, {"frequency_cm-1": 424, "symmetry": "Eu (⊥ c)", "relative_intensity": 0, "raman_active": false, "kinetic_energy": "Mg 79%, O 21%"}, {"frequency_cm-1": 426, "symmetry": "Eu (⊥ c)", "relative_intensity": 0, "raman_active": false, "kinetic_energy": "O 71%, Mg 28%", "motion": "stretches Mg–O"}, {"frequency_cm-1": 426, "symmetry": "A2u (∥ c)", "relative_intensity": 0, "raman_active": false, "kinetic_energy": "O 66%, Mg 33%", "motion": "stretches Mg–O"}, {"frequency_cm-1": 444, "symmetry": "Eu (⊥ c)", "relative_intensity": 0, "raman_active": false, "kinetic_energy": "O 96%", "motion": "stretches Mg–O"}, {"frequency_cm-1": 445, "symmetry": "B2u", "relative_intensity": null, "raman_active": false, "kinetic_energy": "O 97%", "motion": "stretches Mg–O"}, {"frequency_cm-1": 448, "symmetry": "B1g", "relative_intensity": null, "raman_active": true, "kinetic_energy": "O 100%"}, {"frequency_cm-1": 449, "symmetry": "Eu (⊥ c)", "relative_intensity": 0, "raman_active": false, "kinetic_energy": "O 85%", "motion": "stretches Mg–O"}, {"frequency_cm-1": 450, "symmetry": "A2u (∥ c)", "relative_intensity": 0, "raman_active": false, "kinetic_energy": "O 85%", "motion": "stretches Mg–O"}, {"frequency_cm-1": 450, "symmetry": "A1g", "relative_intensity": null, "raman_active": true, "kinetic_energy": "O 98%"}, {"frequency_cm-1": 451, "symmetry": "B2u", "relative_intensity": null, "raman_active": false, "kinetic_energy": "O 87%", "motion": "stretches Mg–O"}, {"frequency_cm-1": 452, "symmetry": "Eu (⊥ c)", "relative_intensity": 0, "raman_active": false, "kinetic_energy": "O 88%", "motion": "stretches Mg–O"}, {"frequency_cm-1": 453, "symmetry": "A1g", "relative_intensity": null, "raman_active": true, "kinetic_energy": "O 97%"}, {"frequency_cm-1": 457, "symmetry": "B2g", "relative_intensity": null, "raman_active": true, "kinetic_energy": "O 88%", "motion": "stretches Mg–O"}, {"frequency_cm-1": 458, "symmetry": "Eg", "relative_intensity": null, "raman_active": true, "kinetic_energy": "O 89%", "motion": "stretches Mg–O"}, {"frequency_cm-1": 460, "symmetry": "Eg", "relative_intensity": null, "raman_active": true, "kinetic_energy": "O 89%", "motion": "stretches Mg–O"}, {"frequency_cm-1": 461, "symmetry": "A2u (∥ c)", "relative_intensity": 0, "raman_active": false, "kinetic_energy": "O 89%", "motion": "stretches Mg–O"}, {"frequency_cm-1": 462, "symmetry": "B1u", "relative_intensity": null, "raman_active": false, "kinetic_energy": "O 90%", "motion": "stretches Mg–O"}, {"frequency_cm-1": 462, "symmetry": "A2g", "relative_intensity": null, "raman_active": false, "kinetic_energy": "O 89%", "motion": "stretches Mg–O"}, {"frequency_cm-1": 462, "symmetry": "Eu (⊥ c)", "relative_intensity": 0, "raman_active": false, "kinetic_energy": "O 89%", "motion": "stretches Mg–O"}, {"frequency_cm-1": 463, "symmetry": "B1u", "relative_intensity": null, "raman_active": false, "kinetic_energy": "O 90%", "motion": "stretches Mg–O"}, {"frequency_cm-1": 463, "symmetry": "A1u", "relative_intensity": null, "raman_active": false, "kinetic_energy": "O 90%", "motion": "stretches Mg–O"}, {"frequency_cm-1": 497, "symmetry": "A2u (∥ c)", "relative_intensity": 0, "raman_active": false, "kinetic_energy": "O 97%", "motion": "stretches Mg–O"}, {"frequency_cm-1": 499, "symmetry": "Eu (⊥ c)", "relative_intensity": 0, "raman_active": false, "kinetic_energy": "O 96%", "motion": "stretches Mg–O"}, {"frequency_cm-1": 501, "symmetry": "Eu (⊥ c)", "relative_intensity": 0, "raman_active": false, "kinetic_energy": "O 96%", "motion": "stretches Mg–O"}, {"frequency_cm-1": 502, "symmetry": "B2g", "relative_intensity": null, "raman_active": true, "kinetic_energy": "O 99%", "motion": "stretches Mg–O"}, {"frequency_cm-1": 502, "symmetry": "Eg", "relative_intensity": null, "raman_active": true, "kinetic_energy": "O 99%", "motion": "stretches Mg–O"}, {"frequency_cm-1": 504, "symmetry": "Eg", "relative_intensity": null, "raman_active": true, "kinetic_energy": "O 99%", "motion": "stretches Mg–O"}, {"frequency_cm-1": 504, "symmetry": "B2u", "relative_intensity": null, "raman_active": false, "kinetic_energy": "O 99%", "motion": "stretches Mg–O"}, {"frequency_cm-1": 505, "symmetry": "A2g", "relative_intensity": null, "raman_active": false, "kinetic_energy": "O 99%", "motion": "stretches Mg–O"}, {"frequency_cm-1": 530, "symmetry": "A2u (∥ c)", "relative_intensity": 0, "raman_active": false, "kinetic_energy": "Mg 85%"}, {"frequency_cm-1": 532, "symmetry": "Eu (⊥ c)", "relative_intensity": 0, "raman_active": false, "kinetic_energy": "Mg 81%, O 17%"}, {"frequency_cm-1": 551, "symmetry": "B1u", "relative_intensity": null, "raman_active": false, "kinetic_energy": "Mg 100%"}, {"frequency_cm-1": 554, "symmetry": "A2u (∥ c)", "relative_intensity": 0, "raman_active": false, "kinetic_energy": "O 89%"}, {"frequency_cm-1": 554, "symmetry": "Eu (⊥ c)", "relative_intensity": 0, "raman_active": false, "kinetic_energy": "O 90%"}, {"frequency_cm-1": 575, "symmetry": "B2g", "relative_intensity": null, "raman_active": true, "kinetic_energy": "O 98%", "motion": "stretches Mg–O"}, {"frequency_cm-1": 576, "symmetry": "Eg", "relative_intensity": null, "raman_active": true, "kinetic_energy": "O 100%", "motion": "stretches Mg–O"}, {"frequency_cm-1": 579, "symmetry": "A2u (∥ c)", "relative_intensity": 0, "raman_active": false, "kinetic_energy": "O 80%, Mg 18%"}, {"frequency_cm-1": 583, "symmetry": "Eu (⊥ c)", "relative_intensity": 0, "raman_active": false, "kinetic_energy": "O 78%, Mg 21%"}, {"frequency_cm-1": 586, "symmetry": "A1g", "relative_intensity": null, "raman_active": true, "kinetic_energy": "O 97%"}, {"frequency_cm-1": 589, "symmetry": "Eu (⊥ c)", "relative_intensity": 0, "raman_active": false, "kinetic_energy": "O 73%, Mg 27%"}, {"frequency_cm-1": 592, "symmetry": "Eg", "relative_intensity": null, "raman_active": true, "kinetic_energy": "O 71%, Mg 29%"}, {"frequency_cm-1": 593, "symmetry": "B2g", "relative_intensity": null, "raman_active": true, "kinetic_energy": "O 73%, Mg 27%"}, {"frequency_cm-1": 595, "symmetry": "B2u", "relative_intensity": null, "raman_active": false, "kinetic_energy": "O 73%, Mg 27%"}, {"frequency_cm-1": 598, "symmetry": "A1g", "relative_intensity": null, "raman_active": true, "kinetic_energy": "O 76%, Mg 24%"}, {"frequency_cm-1": 598, "symmetry": "B1g", "relative_intensity": null, "raman_active": true, "kinetic_energy": "O 74%, Mg 26%"}, {"frequency_cm-1": 602, "symmetry": "A1g", "relative_intensity": null, "raman_active": true, "kinetic_energy": "O 79%, Mg 21%"}, {"frequency_cm-1": 618, "symmetry": "A2u (∥ c)", "relative_intensity": 0, "raman_active": false, "kinetic_energy": "O 70%, Mg 29%"}, {"frequency_cm-1": 620, "symmetry": "Eu (⊥ c)", "relative_intensity": 0, "raman_active": false, "kinetic_energy": "O 71%, Mg 29%"}, {"frequency_cm-1": 630, "symmetry": "A1g", "relative_intensity": null, "raman_active": true, "kinetic_energy": "O 71%, Mg 29%"}, {"frequency_cm-1": 631, "symmetry": "A1g", "relative_intensity": null, "raman_active": true, "kinetic_energy": "O 71%, Mg 29%"}, {"frequency_cm-1": 631, "symmetry": "B1g", "relative_intensity": null, "raman_active": true, "kinetic_energy": "O 71%, Mg 29%"}]}, "ground_state": {"method": "r²SCAN+U", "program": "dft", "energy_above_hull_meV_per_atom": 1, "magnetic_order": "ferrimagnetic", "kind_of_order_is_decided_in_this_method": false}, "notes_on_the_results": {"notes": ["Those differ slightly, which adds to the error of any difference between the runs, and can by itself fail a check.", "The field's k-mesh was a little too coarse. So HSE06's response is corrected by half of the change that PBEsol+U shows from that mesh to a converged one, since HSE06's electronic permittivity changed by about that share in our tests. Uncorrected, the mean electronic permittivity is 3.05. In our tests HSE06's electronic permittivity was 5% below the measured one in MnO, and 7 to 25% below PBEsol+U's in four oxides.", "The Born charges, as means over directions and each element's atoms, are 2.00 for Mg, 1.80 for Ni, 1.95 for Co and −1.99 for O.", "The remaining notes are on the crystal's structure and ground state.", "The magnetic order is undecided, since the lowest states are too close to rank with confidence."]}, "run_times": {"this_property": ["r²SCAN+U finite-difference Γ-point phonons with their ground state (64 atoms, 16 k-points, spin-polarised): 59 min on 16 vCPUs (Intel Xeon).", "r²SCAN+U single point with Berry-phase polarisation, 105 runs (64 atoms, 3×3×3 k-mesh, spin-polarised): 25 s to 4.7 min each on 16 vCPUs, summing to 2.5 h.", "HSE06 single point (64 atoms, 4 k-points, spin-polarised): 6.9 min on 16 vCPUs (AMD EPYC).", "HSE06 DFPT permittivity and Born charges with their ground state (64 atoms, 4 k-points, spin-polarised): 28 min on 32 vCPUs (AMD EPYC).", "PBEsol+U single point, 3 runs (64 atoms, spin-polarised): from 19 s (16 k-points) to 54 s (96 k-points) on 16 vCPUs, summing to 1.8 min.", "PBEsol+U search for the lowest filling of the orbitals (64 atoms, 4 k-points, spin-polarised, light settings): 2.8 min on 16 vCPUs (Intel Xeon).", "PBEsol+U single point with band energies, 2 runs (64 atoms, 96 k-points, spin-polarised): 47 s (bands at 47 k-points) and 50 s (bands at 53 k-points) on 16 vCPUs (AMD EPYC).", "PBEsol+U DFPT permittivity and Born charges with their ground state (64 atoms, 4 k-points, spin-polarised): 4.3 min on 16 vCPUs (Intel Xeon).", "PBEsol+U DFPT permittivity and Born charges with their ground state (64 atoms, 16 k-points, further k-points of its own for the field's response, spin-polarised): 4.4 min on 16 vCPUs (AMD EPYC).", "Together these used 77 vCPU-hours."]}}